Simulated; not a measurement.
{"formula": "BaMg2P2", "space_group": "P-3m1", "property": "point defect", "of": {"defect": "O on P's site"}, "method": {"name": "r²SCAN+rVV10 supercell at one k-point, searched from several starting structures in PBEsol, corrected for its size, and set against HSE06's band edges", "program": "VASP 6.6.1, with our DFT code for the band edges and the permittivity, and pydefect 0.10.1 for the correction", "known_error": "Twenty donors' levels were 0.15 eV from measured ones on average, but the seven deeper than 0.1 eV were 0.4 off and the worst 1.4; formation energies were 0.5 eV off for Schottky and Frenkel pairs, nearly all in halides, and a like calculation of neutral oxygen vacancies was 0.8 eV off."}, "notes": ["Charges from +1 to −1 were calculated, in a supercell of 50 atoms whose images lie 10.7 Å apart. There, at one mean-value k-point, away from Γ, VASP relaxed ten defect structures with PBEsol, and then, with r²SCAN+rVV10, the best at each charge that the defect held. A relaxation stops, often at its first step in the second functional, once it is predicted to gain under 4 meV more in the first or 8 meV in the second, and that gain is counted. One that runs out of steps may have up to 50 meV left. The size correction (after Kumagai and Oba) uses a static permittivity of 13.3 to 15.6 by axis.", "O₂ is taken as no richer than at 1000 K and 1 bar, and all else is at 0 K.", "Only the nearest neighbours are listed, so longer bonds may be left out.", "The remaining notes are on the crystal's structure and ground state.", "The gap in r²SCAN+rVV10 is typically 20 to 30% too narrow, by our tests."], "caution": "Some of these results are doubtful; see the notes after them.", "structure": {"cell": {"a": 4.354, "c": 7.581}, "sites": [["Ba", "1a", 0, 0, 0], ["Mg", "2d", "1/3", "2/3", 0.3772], ["P", "2d", "1/3", "2/3", 0.7231]], "relaxed_in": "r²SCAN+rVV10", "starting_structure": "a calculated one from the Materials Project"}, "values": {"host_band_gap_eV": 1.79, "stable_charges": [1, 0], "transition_levels": [{"charges": "+1/0", "above_valence_band_eV": 1.76, "below_conduction_band_eV": 0.03, "kind": "shallow donor"}], "formation_energy_with_fermi_level_at_valence_band_top_eV": {"+1": 0.58, "0": 2.34}, "formation_energy_with_fermi_level_in_mid_gap_eV": 1.48, "growth_for_these_energies": {"favours_the_defect": "most", "chemical_potentials_from_elements_at_0_K_eV": {"O": -6.03, "P": -2.59}, "in_equilibrium_with": ["solid Ba₂MgP₂ from our own calculations", "solid Ba₂Mg₁₇ from the Materials Project", "solid MgO from the Materials Project"]}}, "ground_state": {"method": "r²SCAN+rVV10", "program": "our DFT code", "energy_above_hull_meV_per_atom": 0, "magnetic_order": "none"}, "notes_on_the_results": {"notes": ["Aligned by the mean electrostatic potential, HSE06's valence-band top lies 0.28 eV below r²SCAN+rVV10's, and its conduction-band bottom 0.11 eV above r²SCAN+rVV10's, whose gap is 1.40 eV with the supercell's settings. Unless it is said below, a deep level stays put while those edges move, so its depth changes by that edge's shift.", "The level (+1/0) is shallow: no deeper state of its electron was found by a search that began in PBEsol, and a hydrogen-like model with a calculated band mass of 0.41 free-electron masses binds it by roughly 0.028 eV.", "At a charge of +1, it has 4 Mg at 2.04 to 2.18 Å, where P had 4 Mg at 2.63 Å and 3 Ba at 3.27 Å (of which 3 Ba are now 3.89 to 3.92 Å away), and lies 0.7 Å off the site.", "At a charge of −1 the extra electrons spread widely from each of the search's usual starting structures that settled in PBEsol, whose conduction band lies too low. A DX centre isn't ruled out.", "With the Fermi level at the valence-band top, the formation energy is 4.82 eV at a charge of −1. By these runs that charge is never stable, and in a larger cell the defect may not keep it."]}, "run_times": {"this_property": ["Our DFT code, r²SCAN single point, 2 runs (5 atoms): 5 s (81 k-points) and 7 s (375 k-points) on 4 vCPUs (AMD EPYC).", "Our DFT code, r²SCAN single point with band energies, 4 runs (5 atoms): from 4 s (81 k-points, bands at 12 k-points) to 7 s (81 k-points, bands at 68 k-points) on 4 vCPUs (AMD EPYC), summing to 23 s.", "Our DFT code, HSE06 single point (5 atoms, 144 k-points): 18 s on 16 vCPUs (AMD EPYC).", "Our DFT code, r²SCAN DFPT Γ-point phonons, permittivity and Born charges with their ground state (5 atoms, 144 k-points, further k-points of its own for the field's response): 20 s on 16 vCPUs (AMD EPYC).", "pydefect, finite-size charge corrections, 10 runs: 2 to 3 s each on 4 vCPUs, summing to 22 s.", "Its runs, timed or not, include those on the perfect crystal, and any on an element, but not those behind its hull of competing phases."]}}